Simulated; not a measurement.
{"formula": "CdSbP", "space_group": "C2", "property": "point defect", "of": {"defect": "Cd vacancy", "site": ["Cd", "2b", 0, 0.3053, 0.5]}, "method": {"name": "HSE06 supercell at one k-point, with the atoms held where r²SCAN+rVV10 left them after a search in PBEsol, and corrected for its size", "program": "VASP 6.6.1, with our DFT code for the band gap and the permittivities, and pydefect 0.10.1 for the correction"}, "notes": ["Charges from +2 to −2 were calculated, in a supercell of 48 atoms whose images lie 11.5 Å apart. There, at one mean-value k-point, away from Γ, VASP relaxed 16 defect structures with PBEsol, and then, with r²SCAN+rVV10, the best at each charge that the defect held. A relaxation stops, often at its first step in the second functional, once it is predicted to gain under 4 meV more in the first or 8 meV in the second, and that gain is counted. One that runs out of steps may have up to 50 meV left. The size correction (after Kumagai and Oba) uses a static permittivity of 19 to 24 by axis. Of two sites it is on the one that is lowest at a charge of 0, by 0.14 eV in PBEsol. Its other charges were started only there, and on another site its levels may differ.", "Only the nearest neighbours are listed, so longer bonds may be left out."], "caution": "Some of these results are doubtful; see the notes after them.", "structure": {"cell": {"a": 4.75, "b": 11.494, "c": 6.212, "beta": 111.72}, "sites": [["Cd", "2a", 0, 0, 0], ["Cd", "2b", 0, 0.3053, 0.5], ["Sb", "4c", 0.0273, 0.6653, 0.7815], ["P", "4c", 0.1934, 0.358, 0.1681]], "relaxed_in": "r²SCAN+rVV10", "starting_structure": "a calculated one from the Alexandria database"}, "values": {"host_band_gap_eV": 0.71, "further_charges_may_be_stable": true}, "ground_state": {"method": "r²SCAN+rVV10", "program": "our DFT code", "energy_above_hull_meV_per_atom": 64, "magnetic_order": "none"}, "repeats": [{"of": "the study of a defect in HSE06", "report": ["Our DFT code repeated one HSE06 run for each charge that counts, on the structure that was picked from VASP's runs, with its own PAW files. Counting from the valence-band top, it has (0/−2) at 0.28 eV (0.29 eV). VASP's values are in brackets. The gap, the step from the supercell's k-point to the true valence-band top and the permittivity weren't repeated. Our DFT code's orbitals weren't examined, so VASP's runs decide which states count.", "VASP finds no donor level, and the states that our DFT code repeated give none."], "run_times": {"this_calculation": ["Our DFT code, HSE06 single point, 3 runs (1 k-point): from 74 s (48 atoms) to 2.3 min (47 atoms) on 16 vCPUs (Intel Xeon), summing to 5.2 min.", "pydefect, finite-size charge corrections: 2 s on 4 vCPUs (AMD EPYC).", "Our DFT code, r²SCAN+rVV10 single point with band energies (6 atoms, 180 k-points, bands at 26 k-points): 20 s on 4 vCPUs (Intel Xeon).", "Together these used 85 vCPU-minutes."]}}], "notes_on_the_results": {"notes": ["VASP then ran HSE06 on two of the defect's structures and on the perfect cell, with the atoms held. Those are the states that were stable in r²SCAN or might become so, and the hybrid hasn't tested any other charge. The valence-band top is the perfect cell's highest level, moved by r²SCAN's step from its k-point to the true top, and the gap of 0.7 eV is HSE06's by our DFT code. These values leave out spin–orbit coupling, which hardly changes the ground state's gap.", "As the Fermi level rises through the gap, the defect's charge goes from 0 to −2. (0/−2) lies 0.29 eV above the valence-band top and 0.42 eV below the conduction-band bottom. It takes more than one electron at once (negative U), and there the charge −1 lies 0.27 eV higher by a hydrogen-like estimate. No positive state was found to be stable in the gap.", "Counting from the valence-band top, the study from r²SCAN+rVV10's energies, in the same gap, has (0/−2) at 0.20 eV.", "At a charge of 0, one Sb atom nearby moves 1.3 Å towards the site, and then has 2 P at 2.61 to 2.74 Å and 1 Sb at 2.96 Å. At a charge of −2, its 2 nearest P (at first 2.62 Å away) move about 0.05 Å inwards, and its 2 nearest Sb (at first 2.95 Å away) move about 0.1 Å inwards.", "The study in r²SCAN has these doubts, which the hybrid hasn't tested. Two or more of the vacancy's holes can bond the anions around it in many ways, and the search began from few of those. In our tests on cations' vacancies a wider one lowered some states by over 1 eV, and changed the stable charges of 25 of 38, mostly by adding a positive one low in the gap. So at the charges that hold that many holes the energy may be too high, and a stable charge or a level may be missing or wrong.", "The remaining notes are on the crystal's structure and ground state.", "In r²SCAN+rVV10, a gap as narrow as this crystal's is often half the real one, or less."], "on_the_method": {"known_error": "This sort of defect wasn't checked systematically, but donors' levels deeper than 0.1 eV were 0.3 eV from measured ones on average, and anion vacancies' 0.5 eV."}}, "run_times": {"this_property": ["Our DFT code, r²SCAN single point, 2 runs (6 atoms): 9 s (60 k-points) and 45 s (240 k-points) on 4 vCPUs.", "Our DFT code, r²SCAN single point with band energies, 4 runs (6 atoms, 160 k-points): from 8 s (bands at 20 k-points) to 34 s (bands at 244 k-points) on 4 vCPUs (Intel Xeon), summing to 75 s.", "Our DFT code, HSE06 single point with band energies (6 atoms, 108 k-points, bands at 7 k-points): 2.8 min on 16 vCPUs (Intel Xeon).", "Our DFT code, r²SCAN single point with band energies (6 atoms, 180 k-points, bands at 4 k-points): 12 s on 4 vCPUs (Intel Xeon).", "Our DFT code, r²SCAN DFPT Γ-point phonons, permittivity and Born charges with their ground state (6 atoms, 160 k-points, 1,089-point k-mesh for the density and further k-points of its own for the field's response): 6.4 min on 16 vCPUs (Intel Xeon).", "pydefect, finite-size charge corrections, 14 runs: 2 s each on 4 vCPUs, summing to 28 s.", "Its runs, timed or not, include those on the perfect crystal, and the semilocal search for the defect's structures."]}}